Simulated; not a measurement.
{"formula": "MgO", "space_group": "P6_3/mmc", "property": "refractive index and optical absorption", "method": {"name": "r²SCAN by independent particles, moved to HSE06's gap, without excitons, local fields, phonons or spin–orbit coupling", "program": "dft", "known_error": "In our tests on 54 crystals with direct gaps over 1.2 eV, it missed the refractive index measured below the gap by 3% on average, while Abbe numbers were about a quarter too high, and absorption near the edge was often only half the measured."}, "notes": ["The onsets rest on HSE06's gap, which is too narrow in such oxides, and leave out excitons, which lower a real edge and so take back some of that error: little of it in MgO, and more than all of it in cubic Li₂O.", "The remaining notes are on the crystal's structure and ground state.", "The gap in r²SCAN is typically 20 to 30% too narrow, by our tests."], "structure": {"cell": {"a": 3.484, "c": 4.186}, "sites": [["Mg", "2c", "1/3", "2/3", 0.25], ["O", "2d", "1/3", "2/3", 0.75]], "relaxed_in": "r²SCAN", "starting_structure": "a calculated one from the Open Quantum Materials Database"}, "values": {"refractive_index_at_long_wavelengths": 1.64, "electronic_permittivity": 2.69, "refractive_index_at_589_nm": 1.66, "refractive_index_at_589_nm_by_polarisation": {"across c": 1.66, "along c": 1.65}, "birefringence_at_long_wavelengths": 0.016, "birefringence_at_589_nm": 0.016, "abbe_number": 50, "onset_of_direct_absorption_at_1_per_μm_eV": 5.11, "onset_above_band_gap_eV": 0.07, "onset_of_direct_absorption_at_10_per_μm_eV": 6.11, "direct_absorption_at_589_nm_per_μm": 0, "efficiency_of_an_ideal_solar_cell_0.5_μm_thick_by_direct_absorption_percent": 0.0}, "measured": ["Measured on MgO (Fm-3m): electronic permittivity 3 (from n squared).", "Measured on MgO (cubic, Fm-3m): electronic permittivity 2.964.", "Measured on MgO (Fm-3m): electronic permittivity 2.95 (square of refractive index).", "Measured on MgO (Fm-3m): refractive index 1.736 (mean index).", "Measured on MgO (periclase, Fm-3m): refractive index 1.74 (visible light).", "Measured on MgO (Fm-3m): refractive index 1.715 (at 1529.52 nm, 296.45 K).", "Measured on MgO (Fm-3m): refractive index 1.736 (visible spectrum).", "Measured on MgO (Fm-3m): refractive index 1.74 (at 589 nm).", "Measured on MgO (Fm-3m): refractive index 1.74 (mean index).", "Measured on MgO (Fm-3m): refractive index 1.737 (polycrystal, at 587.6 nm, hot-pressed)."], "ground_state": {"method": "r²SCAN", "program": "dft", "energy_above_hull_meV_per_atom": 62, "magnetic_order": "none"}, "notes_on_the_results": {"notes": ["Every transition is moved up by 0.95 eV, which makes the least direct gap 5.05 eV, as in HSE06. That is also its band gap.", "The transition across r²SCAN's least direct gap, at Γ, is allowed: its Kane energy 2|p|²/m is 2.35 eV, as a mean over polarisations (0.00 across c and 7.1 along c).", "Some polarisation reaches 1 per μm at 5.05 eV, and at 5.86 eV all of them do, a spread of 0.81 eV. By axis, it is first reached at 5.86 eV across c and 5.05 eV along c.", "Up to 12 eV, the mean ε₂, smoothed, has peaks of 2.9 at 9.9 eV, 3.0 at 10.7 eV and 2.8 at 11.7 eV.", "The remaining notes are on the crystal's structure and ground state.", "The crystal lies 62 meV per atom above another structure of this formula, a measured one (COD 9006768) in space group Fm-3m."]}, "run_times": {"this_property": ["HSE06 single point with band energies (4 atoms, 135 k-points, bands at 1 k-point): 7 s on 16 vCPUs (AMD EPYC).", "r²SCAN single point with independent-particle optics, 2 runs (4 atoms, 448 k-points): 3 s (1 k-point for the optics, 8 empty bands) and 16 s (12 empty bands) on 4 vCPUs (AMD EPYC).", "Together these used 3.1 vCPU-minutes."]}}